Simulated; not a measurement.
{"series": "Guests put into the same voids of amorphous W₆₄B₂₀N₁₆, in which only the guest changes", "guest": "K", "host": "amorphous W₆₄B₂₀N₁₆", "what": "One extra K atom, put in turn into each cell's roomiest void and the roomiest that lies 4.5 Å or more from that, and the lowest way that was found out of the place in which it comes to rest. That can be the site of a host atom, which it has pushed away. These are single hops, often uphill or with neighbours moving too, and not a path across the film.", "method": "Plane-wave PAW DFT in our DFT code, in neutral cells at the host's own lattice, with a Gaussian smearing of 0.1 eV and no vibrational terms. r²SCAN relaxed the atoms to about 0.025 eV/Å, and ran climbing-image elastic bands to 0.06, at the one k-point (¼, ¼, ¼) and without the program's default test that a top has only one unstable direction. Its energies are single points with a search for lower electronic states, on a shifted 2×2×2 mesh, with a smooth cutoff centred on 510 eV, and are extrapolated to no smearing. PBEsol and RPBE have the same structures, scaled to the host's volume in that functional, with no relaxation or search of their own, so a very low barrier can come out negative. They start from r²SCAN's state, or for a foreign guest from V to Ni afresh, with a moment on it.", "search": "The learned potential PET-MAD-S 1.6 let the guest fall, up to six times, to any lower state that it found within 2 Å or behind a barrier under 0.3 eV. It then pulled it in up to 16 directions until it rested in a well 2 Å or more away, and relaxed up to six of those paths. r²SCAN ran up to four of the lowest. From r²SCAN's start, another learned potential then made bands to up to 32 points around the guest, and r²SCAN ran up to three of the lowest. Where r²SCAN met a lower start, both searches proposed again from there, for up to six rounds in all. r²SCAN's lowest band from the last start that moves the guest 1.8 Å or more is given, with any that ends in a well preferred. In 1 of the voids a like guest's result pointed to a much lower path or site, so its path, or its whole structure with this guest in its place, was tried too, with more rounds from any lower start. ", "definitions": "The solution energy is the cell's with the guest, less the host's and that of an atom of the guest's element. Where the host relaxed to a lower state once the guest was taken out, that state is the reference (host_settled_by_eV). The barrier is the path's top over its start, and the top over the element is the sum of those two. Any settling of the glass along the path counts in its top and end. Where the guest's resting place includes the chief moves of a still lower state, which the same cell reached once a guest was taken out in another run, that one is the reference (host_settled_in_another_run_by_eV). An element's reference is its crystal, relaxed in each functional: body-centred cubic K. A rate is (kT/h) exp(−barrier/kT), with that prefactor assumed, for a guest that is already at the start. It ignores the hop back, and so is no rate of diffusion. Neighbours lie within 0.45 Å of the sum of the two covalent radii. Charges and volumes are Bader's, and are null where the program warned of unstable basins at or beside the guest, and for Be, whose charges proved erratic. Moments are Hirshfeld's, and in a host that is otherwise no magnet a small one on the cell alone may be an artefact. atoms_near lists those within 3.6 Å of the guest, by their x, y and z from it in Å. band is at the one k-point, and gives each image's distance of the guest from its start in Å, and its energy in eV. Of the other bands, an unfinished one was usually stopped as too high, so its top is no saddle, and one to no well ends under 0.05 eV below its top. band's_warnings are the program's own codes. estimated_change_at_a_relaxed_volume_eV comes from the pressures and the bulk modulus, and isn't included in any value.", "lab_check": "This missed its check. It rests on three loose measurements of Cu's activation energy, with a mark of 25% on average. The last probably includes the energy of solution, and our mean top over the element is 58% under it. We found no value that we could use for amorphous Ta–N, Ta–Si–N, Ti–Si–N, W–N or a carbide. In 32 scored cases in metallic glasses the same barrier was on average 53% off, and too low in all. So these single hops' barriers and rates shouldn't be taken for those of long-range diffusion. No solution energy was checked.", "known_errors": "Sites differ, so in nitrides and carbides a case's mean solution energy has a standard error of about 0.24 eV (34% of its typical size), and its mean barrier one of 0.23 eV (18%). In other hosts those are 0.16 eV (26%) and 0.18 eV (16%). A missed path leaves a barrier too high, and a missed site leaves a solution energy too high and usually its barrier too low. A settling of the glass that no run exposed counts as binding, and leaves a solution energy too low. The later rounds of the search lowered the first round's top by over 0.1 eV in 161 of 791 voids. In 5% of hops the motion across the top is chiefly the host's, so the barrier of the guest's own step may differ. In 15 cases, a search twice as hard from another seed moved 90 solution energies by a mean of 0.24 eV (31% of their mean size): 22 down and 14 up by over 0.1 eV, and at worst by 2.0. It moved 88 barriers by a mean of 0.29 eV (22% of their mean size): 22 down and 24 up by over 0.1 eV, and at worst by 2.5. It moved those 15 cases' mean barriers by a mean of 0.16 eV (12% of their mean size). Going from the one k-point to the mesh moved 1309 barriers of voids and vacancies by a mean of 0.05 eV (5% of their mean size), and a 3×3×3 mesh then moved 16 voids' barriers by a mean of 0.02 eV (1% of their mean size). VASP's r²SCAN, on the same structures, differed from 23 barriers by a mean of 0.005 eV (0.5% of their mean size). The test of a top's order left 13 voids' barriers unchanged, 12 of them in metallic glasses. Three more, in trial cells of nitrides, gave no comparison, as the repeat found a lower start. No larger cell was tried.", "the_host": {"cells": "3 periodic cells with no surface, chosen from four or five for a low energy and no strong Bragg peak, though so small a cell can be partly ordered or demixed. Learned potentials quenched them from the melt (NEP89, under 1 GPa, at about 10 and 200 K/ps; PET-MAD-S 1.6 at about 400 K/ps), with springs to keep hot anions from pairing. The learned PET-MAD-S 1.6 annealed each briefly and kept whichever of 630 or more local disturbances, swaps of unlike atoms among them, lowered it, and r²SCAN relaxed it to about zero stress. Such a glass can still settle further, and a deposited film can be more porous, less pure or crystalline.", "atoms_in_a_cell": {"B": 22, "N": 18, "W": 70}, "in_r²SCAN_without_spin": {"density_g_cm3": 16.06, "one_cell's_rough_bulk_modulus_GPa": 290, "states_at_the_Fermi_level_per_eV_and_atom": 0.43, "mean_Bader_charges_e": {"B": -0.95, "N": -1.54, "W": 0.7}}}, "over_the_voids": {"solution_energy_eV": {"count": 6, "mean": {"r²SCAN": 4.39, "PBEsol": 4.29, "RPBE": 4.72}, "r²SCAN's_range": [2.68, 7.23], "r²SCAN's_standard_error": 0.8, "methods'_agreement_beyond_0.05_eV": {"on_each_member's_sign": {"agree": 6, "disagree": 0}, "on_each_pair's_order": {"agree": 14, "disagree": 1}}}, "barrier_eV": {"count": 5, "mean": {"r²SCAN": 2.7, "PBEsol": 2.74, "RPBE": 2.51}, "r²SCAN's_range": [1.22, 3.91], "r²SCAN's_standard_error": 0.53, "methods'_agreement_beyond_0.05_eV": {"on_each_member's_sign": {"agree": 5, "disagree": 0}, "on_each_pair's_order": {"agree": 10, "disagree": 0}}}, "top_over_the_element_eV": {"count": 5, "mean": {"r²SCAN": 7.32, "PBEsol": 7.19, "RPBE": 7.45}, "r²SCAN's_range": [5.86, 8.44], "r²SCAN's_standard_error": 0.52, "methods'_agreement_beyond_0.05_eV": {"on_each_member's_sign": {"agree": 5, "disagree": 0}, "on_each_pair's_order": {"agree": 9, "disagree": 1}}}}, "voids": [{"cell": 1, "took_the_site_of_a_host_atom": "W", "no_barrier": "The search confirmed no path to another well. That sets no bound on its barrier.", "solution_energy_eV": {"r²SCAN": 3.31, "PBEsol": 3.47, "RPBE": 3.63}, "in_r²SCAN": {"start's_distance_from_the_void_Å": 1.5, "at_the_start": {"neighbours": {"B": {"count": 2, "shortest_Å": 2.84, "mean_Å": 2.88}, "N": {"count": 3, "shortest_Å": 2.34, "mean_Å": 2.43}, "W": {"count": 14, "shortest_Å": 2.82, "mean_Å": 3.34}}, "charge_e": 0.62, "volume_Å³": 13.1, "moment_μB": 0.0, "atoms_near": "N -0.59 2.19 -0.57; N 0.46 -2.10 1.02; N -2.44 -0.62 0.43; W 0.23 -2.66 -0.91; B 2.52 0.64 1.15; B -0.15 0.86 2.77; W 0.41 1.94 -2.24; W -1.25 2.37 1.33; W -2.16 0.18 2.21; W 2.29 -1.07 -1.83; W 2.35 -1.58 1.36; N 1.44 0.40 -2.92; W -2.46 -2.01 -0.93; W -0.16 -1.75 2.93; W 1.40 2.44 1.95; W 2.62 2.25 -0.44; W -0.15 -1.19 -3.28"}, "host_atoms_displaced_over_1_Å_at_the_start": {"W": 1}, "rise_in_the_cell's_pressure_on_insertion_GPa": 5.95, "estimated_change_at_a_relaxed_volume_eV": {"solution_energy": -0.54}}}, {"cell": 1, "took_the_site_of_a_host_atom": "N", "solution_energy_eV": {"r²SCAN": 3.98, "PBEsol": 4.02, "RPBE": 4.46}, "barrier_eV": {"r²SCAN": 3.91, "PBEsol": 3.9, "RPBE": 3.67}, "top_over_the_element_eV": {"r²SCAN": 7.89, "PBEsol": 7.93, "RPBE": 8.13}, "end_over_start_eV": {"r²SCAN": 0.72, "PBEsol": 0.67, "RPBE": 0.69}, "log10_of_the_hop's_rate_per_s": {"100 °C": {"r²SCAN": -39.9, "PBEsol": -39.8, "RPBE": -36.6, "spread": 3.3}, "400 °C": {"r²SCAN": -16.1, "PBEsol": -16.1, "RPBE": -14.3, "spread": 1.8}}, "in_r²SCAN": {"start's_distance_from_the_void_Å": 1.4, "at_the_start": {"neighbours": {"N": {"count": 4, "shortest_Å": 2.47, "mean_Å": 2.58}, "W": {"count": 15, "shortest_Å": 2.73, "mean_Å": 3.39}}, "charge_e": 0.61, "volume_Å³": 13.5, "moment_μB": 0.0, "atoms_near": "N 0.60 1.34 1.99; N 0.68 0.67 -2.38; N 1.54 -1.67 -1.28; N -2.07 1.22 -1.17; W -2.55 -0.76 -0.60; W 0.31 -0.53 2.76; W 0.07 -1.31 -2.58; W 2.58 0.08 -1.52; W -1.58 1.71 2.14; W 2.50 1.50 1.23; N -1.27 -1.73 2.56; W -1.32 3.06 -0.64; B 1.88 -2.10 1.96; W -0.03 -3.12 1.50; W -1.27 1.03 -3.12; W 1.17 2.62 -2.08"}, "host_atoms_displaced_over_1_Å_at_the_start": {"B": 3, "N": 2, "W": 3}, "rise_in_the_cell's_pressure_on_insertion_GPa": 4.84, "estimated_change_at_a_relaxed_volume_eV": {"solution_energy": -0.36, "barrier": -0.19}, "at_the_top": {"neighbours": {"B": {"count": 1, "shortest_Å": 2.58, "mean_Å": 2.58}, "N": {"count": 2, "shortest_Å": 2.41, "mean_Å": 2.45}, "W": {"count": 15, "shortest_Å": 2.4, "mean_Å": 3.36}}, "charge_e": 0.49, "volume_Å³": 12.6, "moment_μB": 0.0, "atoms_near": "W 0.18 -1.18 2.08; N -0.64 -0.87 -2.16; N -1.60 -1.54 1.14; B -0.80 2.43 -0.25; W 1.22 -1.87 -1.41; W -0.52 1.16 -2.43; W 1.61 2.41 0.37; W -1.02 2.07 1.92; W -2.85 1.45 -0.49; W 2.23 0.85 -2.40; N 3.12 1.34 -0.54; N -0.07 -3.30 -1.03; W -2.67 -0.08 2.25; W 2.35 -2.49 0.98; W -3.02 -1.95 -0.03"}, "moving_most_across_the_top": "W, 2.4 Å from the guest", "at_the_end": {"neighbours": {"B": {"count": 1, "shortest_Å": 2.95, "mean_Å": 2.95}, "N": {"count": 2, "shortest_Å": 2.59, "mean_Å": 2.6}, "W": {"count": 15, "shortest_Å": 2.61, "mean_Å": 3.27}}, "charge_e": 0.54, "volume_Å³": 13.1, "moment_μB": 0.0}, "jump_Å": 2.76, "neighbours_left_behind": 10, "other_atoms_that_moved_over_1_Å": ["W 2.9", "N 2.0"], "band": [[0.0, 0.0], [0.6, 1.17], [0.9, 3.73], [1.3, 2.56], [1.4, 1.87], [1.8, 3.53], [2.3, 3.94], [2.7, 3.76], [2.7, 1.85], [2.8, 1.07], [2.8, 0.8]], "other_bands'_tops_eV": ["3.94"], "moved_with_spin": false, "rise_in_the_cell's_pressure_from_start_to_top_GPa": 1.15}}, {"cell": 2, "solution_energy_eV": {"r²SCAN": 2.68, "PBEsol": 2.77, "RPBE": 3.06}, "barrier_eV": {"r²SCAN": 3.17, "PBEsol": 3.01, "RPBE": 3.01}, "top_over_the_element_eV": {"r²SCAN": 5.86, "PBEsol": 5.78, "RPBE": 6.07}, "end_over_start_eV": {"r²SCAN": 2.83, "PBEsol": 2.61, "RPBE": 2.73}, "log10_of_the_hop's_rate_per_s": {"100 °C": {"r²SCAN": -30.0, "PBEsol": -27.7, "RPBE": -27.8, "spread": 2.3}, "400 °C": {"r²SCAN": -10.6, "PBEsol": -9.4, "RPBE": -9.4, "spread": 1.2}}, "host_settled_in_another_run_by_eV": {"r²SCAN": 0.15}, "in_r²SCAN": {"start's_distance_from_the_void_Å": 1.2, "at_the_start": {"neighbours": {"B": {"count": 2, "shortest_Å": 2.72, "mean_Å": 2.97}, "N": {"count": 3, "shortest_Å": 2.47, "mean_Å": 2.73}, "W": {"count": 17, "shortest_Å": 2.97, "mean_Å": 3.5}}, "charge_e": 0.65, "volume_Å³": 14.4, "moment_μB": 0.0}, "host_atoms_displaced_over_1_Å_at_the_start": {"B": 1, "N": 1, "W": 1}, "rise_in_the_cell's_pressure_on_insertion_GPa": 5.56, "estimated_change_at_a_relaxed_volume_eV": {"solution_energy": -0.42, "barrier": 0.07}, "at_the_top": {"neighbours": {"B": {"count": 2, "shortest_Å": 2.55, "mean_Å": 2.6}, "N": {"count": 2, "shortest_Å": 2.43, "mean_Å": 2.7}, "W": {"count": 13, "shortest_Å": 2.6, "mean_Å": 3.22}}, "charge_e": 0.5, "volume_Å³": 12.8, "moment_μB": 0.0, "atoms_near": "N 0.73 -0.80 2.17; B -2.00 1.58 0.06; W -0.50 -0.62 -2.47; B 0.43 -2.27 -1.30; W -0.16 2.26 1.43; W 1.12 -2.29 0.94; W 2.30 0.33 1.72; N 0.74 1.03 -2.69; W -0.19 2.61 -1.51; W -2.98 -0.58 0.05; W 2.54 1.29 -1.84; W -1.52 -3.02 -0.49; W 2.09 2.70 0.28; N -2.43 -2.04 1.31; W -2.42 1.27 -2.09"}, "moving_most_across_the_top": "B, 2.7 Å from the guest", "at_the_end": {"neighbours": {"B": {"count": 2, "shortest_Å": 2.57, "mean_Å": 2.64}, "N": {"count": 2, "shortest_Å": 2.41, "mean_Å": 2.61}, "W": {"count": 13, "shortest_Å": 2.67, "mean_Å": 3.22}}, "charge_e": 0.53, "volume_Å³": 12.8, "moment_μB": 0.0}, "jump_Å": 2.15, "neighbours_left_behind": 11, "other_atoms_that_moved_over_1_Å": ["W 3.8", "B 1.4"], "band": [[0.0, 0.0], [0.6, 1.49], [1.2, 2.18], [0.8, 1.96], [1.1, 1.97], [1.8, 3.12], [2.1, 2.74]], "other_bands'_tops_eV": ["5.11"], "moved_with_spin": false, "rise_in_the_cell's_pressure_from_start_to_top_GPa": -0.47}}, {"cell": 2, "solution_energy_eV": {"r²SCAN": 7.23, "PBEsol": 6.67, "RPBE": 7.34}, "barrier_eV": {"r²SCAN": 1.22, "PBEsol": 1.42, "RPBE": 1.14}, "top_over_the_element_eV": {"r²SCAN": 8.44, "PBEsol": 8.09, "RPBE": 8.48}, "end_over_start_eV": {"r²SCAN": -4.95, "PBEsol": -4.41, "RPBE": -4.85}, "log10_of_the_hop's_rate_per_s": {"100 °C": {"r²SCAN": -3.6, "PBEsol": -6.3, "RPBE": -2.6, "spread": 3.7}, "400 °C": {"r²SCAN": 4.0, "PBEsol": 2.5, "RPBE": 4.6, "spread": 2.1}}, "in_r²SCAN": {"start's_distance_from_the_void_Å": 0.8, "at_the_start": {"neighbours": {"B": {"count": 3, "shortest_Å": 2.67, "mean_Å": 2.81}, "N": {"count": 1, "shortest_Å": 2.34, "mean_Å": 2.34}, "W": {"count": 13, "shortest_Å": 2.59, "mean_Å": 3.1}}, "charge_e": 0.47, "volume_Å³": 11.9, "moment_μB": 0.0}, "host_atoms_displaced_over_1_Å_at_the_start": {"B": 1}, "rise_in_the_cell's_pressure_on_insertion_GPa": 3.62, "estimated_change_at_a_relaxed_volume_eV": {"solution_energy": -0.21, "barrier": -0.22}, "at_the_top": {"neighbours": {"B": {"count": 2, "shortest_Å": 2.66, "mean_Å": 2.68}, "N": {"count": 3, "shortest_Å": 2.96, "mean_Å": 3.01}, "W": {"count": 13, "shortest_Å": 2.46, "mean_Å": 3.2}}, "charge_e": 0.46, "volume_Å³": 12.6, "moment_μB": 0.0, "atoms_near": "W 1.29 0.22 2.08; W 1.45 1.48 -1.45; W -1.24 -0.78 -2.07; B 1.22 2.23 0.80; B 0.09 -1.86 1.95; W -1.70 -2.37 0.49; N 1.82 -0.54 -2.28; N 1.52 -1.94 1.73; N -2.25 1.95 0.73; W -3.09 0.06 0.19; W 1.00 -2.47 -1.68; W -1.20 -0.34 2.89; W -0.65 3.22 -0.10; W -0.49 2.36 2.54; W 3.34 1.00 0.58; W -1.05 2.00 -2.72; B -2.82 0.83 -1.98"}, "moving_most_across_the_top": "the guest", "at_the_end": {"neighbours": {"B": {"count": 2, "shortest_Å": 2.68, "mean_Å": 2.77}, "N": {"count": 4, "shortest_Å": 2.5, "mean_Å": 2.72}, "W": {"count": 17, "shortest_Å": 2.97, "mean_Å": 3.55}}, "charge_e": 0.67, "volume_Å³": 14.3, "moment_μB": 0.0}, "jump_Å": 4.14, "neighbours_left_behind": 11, "other_atoms_that_moved_over_1_Å": ["W 2.9", "W 2.7", "B 1.3"], "band": [[0.0, 0.0], [0.1, 0.62], [0.1, 0.55], [0.2, 0.39], [0.4, 0.8], [1.1, 1.22], [1.8, 0.89], [2.3, 0.66], [3.8, -0.7], [4.5, -1.76], [4.5, -2.04], [4.4, -3.93], [4.1, -4.85]], "other_bands'_tops_eV": ["2.69 (unfinished)", "3.05 (unfinished)"], "moved_with_spin": false, "rise_in_the_cell's_pressure_from_start_to_top_GPa": 1.58}}, {"cell": 3, "solution_energy_eV": {"r²SCAN": 2.72, "PBEsol": 2.56, "RPBE": 3.12}, "barrier_eV": {"r²SCAN": 3.56, "PBEsol": 3.79, "RPBE": 3.24}, "top_over_the_element_eV": {"r²SCAN": 6.28, "PBEsol": 6.34, "RPBE": 6.36}, "end_over_start_eV": {"r²SCAN": 3.17, "PBEsol": 3.35, "RPBE": 2.89}, "log10_of_the_hop's_rate_per_s": {"100 °C": {"r²SCAN": -35.2, "PBEsol": -38.3, "RPBE": -30.8, "spread": 7.5}, "400 °C": {"r²SCAN": -13.5, "PBEsol": -15.2, "RPBE": -11.1, "spread": 4.1}}, "in_r²SCAN": {"start's_distance_from_the_void_Å": 0.7, "at_the_start": {"neighbours": {"B": {"count": 1, "shortest_Å": 2.69, "mean_Å": 2.69}, "N": {"count": 5, "shortest_Å": 2.46, "mean_Å": 2.6}, "W": {"count": 14, "shortest_Å": 2.81, "mean_Å": 3.36}}, "charge_e": 0.61, "volume_Å³": 13.0, "moment_μB": 0.0, "atoms_near": "N 2.45 0.21 -0.03; N 1.44 -1.81 1.10; N -1.04 2.36 -0.40; N -0.77 -0.58 -2.48; B -1.12 -0.45 2.40; N -2.49 0.28 -1.04; W -1.13 1.37 -2.18; W -1.08 -2.42 1.02; W 2.01 1.27 -1.86; W 2.13 2.00 0.89; W -2.90 0.02 0.97; W 2.48 -1.73 -0.68; W -0.90 2.78 1.54; W -0.61 -2.59 -2.25; B -1.86 1.05 2.75; W 0.66 -1.65 3.02"}, "host_atoms_displaced_over_1_Å_at_the_start": {"B": 1, "N": 2, "W": 1}, "rise_in_the_cell's_pressure_on_insertion_GPa": 3.83, "estimated_change_at_a_relaxed_volume_eV": {"solution_energy": -0.21, "barrier": -0.42}, "at_the_top": {"neighbours": {"B": {"count": 2, "shortest_Å": 2.68, "mean_Å": 2.79}, "N": {"count": 3, "shortest_Å": 2.35, "mean_Å": 2.5}, "W": {"count": 12, "shortest_Å": 2.6, "mean_Å": 3.34}}, "charge_e": 0.57, "volume_Å³": 13.2, "moment_μB": 0.0, "atoms_near": "N 1.06 1.37 -1.59; N 2.34 -0.80 0.56; W -1.36 -0.50 2.16; N -1.04 -2.25 0.80; B -2.44 0.85 0.71; W 0.83 -0.37 -2.62; W 2.60 1.21 -0.01; W -2.57 -1.28 -0.37; B 0.61 0.90 2.69; W 0.89 -2.89 0.03; W 0.52 3.08 -0.58; W -0.97 2.39 2.09; W 3.11 -1.27 -1.22"}, "moving_most_across_the_top": "N, 2.5 Å from the guest", "at_the_end": {"neighbours": {"B": {"count": 2, "shortest_Å": 2.69, "mean_Å": 2.76}, "N": {"count": 3, "shortest_Å": 2.46, "mean_Å": 2.56}, "W": {"count": 13, "shortest_Å": 2.56, "mean_Å": 3.31}}, "charge_e": 0.57, "volume_Å³": 13.1, "moment_μB": 0.0}, "jump_Å": 2.69, "neighbours_left_behind": 11, "other_atoms_that_moved_over_1_Å": ["N 3.0", "W 1.6"], "band": [[0.0, 0.0], [0.0, 0.88], [0.0, 1.14], [0.1, 0.55], [0.1, 1.17], [0.1, 1.05], [0.1, 1.14], [0.6, 1.94], [1.6, 2.83], [2.3, 3.43], [2.7, 3.03]], "other_bands'_tops_eV": ["4.71"], "moved_with_spin": false, "rise_in_the_cell's_pressure_from_start_to_top_GPa": 2.71}}, {"cell": 3, "barrier_eV": {"PBEsol": 1.59, "RPBE": 1.51}, "end_over_start_eV": {"PBEsol": 0.8, "RPBE": 0.85}, "log10_of_the_hop's_rate_per_s": {"100 °C": {"r²SCAN": -9.5, "PBEsol": -8.5, "RPBE": -7.5, "spread": 2.0}, "400 °C": {"r²SCAN": 0.7, "PBEsol": 1.3, "RPBE": 1.8, "spread": 1.1}}, "in_r²SCAN": {"start's_distance_from_the_void_Å": 1.3, "at_the_start": {"neighbours": {"B": {"count": 4, "shortest_Å": 2.53, "mean_Å": 2.93}, "N": {"count": 4, "shortest_Å": 2.35, "mean_Å": 2.53}, "W": {"count": 15, "shortest_Å": 2.75, "mean_Å": 3.49}}, "charge_e": 0.63, "volume_Å³": 13.0, "moment_μB": 0.0, "atoms_near": "N -0.49 2.15 -0.81; N -1.78 -1.52 -0.76; N -2.08 0.70 1.23; B 2.11 -1.30 -0.49; B 0.78 2.60 0.08; W -0.07 -2.60 -0.88; N 0.24 -1.31 -2.47; W 2.66 1.00 0.24; W -2.40 -1.26 1.28; W -1.36 2.56 1.13; W -0.86 0.34 2.98; B 2.79 -1.15 1.13; B 2.26 0.11 2.34; W 2.30 -0.32 -2.45; W 1.21 2.33 -2.17; W 1.05 2.30 2.33; W -1.51 1.80 -2.56"}, "host_atoms_displaced_over_1_Å_at_the_start": {"N": 2, "W": 2}, "rise_in_the_cell's_pressure_on_insertion_GPa": 4.78, "estimated_change_at_a_relaxed_volume_eV": {"solution_energy": -0.34, "barrier": -0.11}, "at_the_top": {"neighbours": {"B": {"count": 1, "shortest_Å": 2.68, "mean_Å": 2.68}, "N": {"count": 5, "shortest_Å": 2.23, "mean_Å": 2.44}, "W": {"count": 12, "shortest_Å": 2.54, "mean_Å": 3.33}}, "charge_e": 0.63, "volume_Å³": 12.6, "moment_μB": 0.0}, "moving_most_across_the_top": "the guest", "at_the_end": {"neighbours": {"B": {"count": 1, "shortest_Å": 2.64, "mean_Å": 2.64}, "N": {"count": 5, "shortest_Å": 2.32, "mean_Å": 2.55}, "W": {"count": 13, "shortest_Å": 2.63, "mean_Å": 3.35}}, "charge_e": 0.61, "volume_Å³": 12.7, "moment_μB": 0.0}, "jump_Å": 2.63, "neighbours_left_behind": 12, "other_atoms_that_moved_over_1_Å": ["N 1.9", "N 1.1", "W 1.1", "W 1.1", "W 1.0"], "band": [[0.0, 0.0], [0.4, 0.13], [0.7, 0.26], [0.8, 0.46], [1.4, 0.85], [1.6, 1.32], [1.4, 1.49], [0.6, 1.58], [1.3, 1.52], [1.6, 1.66], [2.6, 1.01]], "band's_warnings": ["neb_end_point"], "moved_with_spin": false, "rise_in_the_cell's_pressure_from_start_to_top_GPa": 0.72}}], "run_times": ["a search for paths on the learned potential PET-MAD-S 1.6 (111 atoms): 3,581 s on 16 vCPUs (Intel Xeon).", "r²SCAN relaxations and elastic bands in our DFT code, for a guest in a void, 10 runs (111 atoms): 31 to 221 s each on one H100.", "searches for saddles and their ends with a learned potential, and not DFT, 7 runs (111 atoms): 4 to 36 s each on one shared H100.", "a search for paths on the learned potential PET-MAD-S 1.6, 3 runs (111 atoms): 776 to 1,788 s each on 4 vCPUs (AMD EPYC).", "searches for lower electronic states, and single points in r²SCAN, PBEsol and RPBE, in our DFT code, 6 runs (111 atoms): 36 to 107 s each on one H100.", "r²SCAN relaxation of an element's crystal in our DFT code (1 atoms): 8 s on 8 vCPUs (AMD EPYC).", "PBEsol relaxation of an element's crystal in our DFT code (1 atoms): 7 s on 8 vCPUs (AMD EPYC).", "RPBE relaxation of an element's crystal in our DFT code (1 atoms): 8 s on 8 vCPUs (AMD EPYC).", "searches for lower electronic states, and single points in r²SCAN, PBEsol and RPBE, in our DFT code, 3 runs (110 atoms): 34 to 39 s each on one H200."]}